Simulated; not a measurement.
{"formula": "TeSe3O", "space_group": "P1", "property": "point defect", "of": {"defect": "Cl on O's site", "site": ["O", "1a", 0.7718, 0.6078, 0.887]}, "method": {"name": "r²SCAN+rVV10 supercell at one k-point, searched from several starting structures in PBEsol, corrected for its size, and set against HSE06's band edges", "program": "VASP 6.6.1, with our DFT code for the band edges and the permittivity, and pydefect 0.10.1 for the correction", "known_error": "Twenty donors' levels were 0.15 eV from measured ones on average, but the seven deeper than 0.1 eV were 0.4 off and the worst 1.4; formation energies were 0.5 eV off for Schottky and Frenkel pairs, nearly all in halides, and a like calculation of neutral oxygen vacancies was 0.8 eV off."}, "notes": ["Charges from +1 to −3 were calculated, in a supercell of 50 atoms whose images lie 11.1 Å apart. There, at one mean-value k-point, away from Γ, VASP relaxed 18 defect structures with PBEsol, and then, with r²SCAN+rVV10, the best at each charge that the defect held. A relaxation stops, often at its first step in the second functional, once it is predicted to gain under 4 meV more in the first or 8 meV in the second, and that gain is counted. One that runs out of steps may have up to 50 meV left. The size correction (after Kumagai and Oba) uses a static permittivity of 11 to 33 by axis. Of two sites it is on the one that is lowest at a charge of +1, by 0.76 eV in PBEsol. Its other charges were started only there, and on another site its levels may differ.", "The remaining notes are on the crystal's structure and ground state.", "The gap in r²SCAN+rVV10 is typically 20 to 30% too narrow, by our tests.", "With spin–orbit coupling a gap in r²SCAN+rVV10 is usually too narrow, so it needn't be nearer the real one than the gap without."], "caution": "Some of these results are doubtful; see the notes after them.", "structure": {"cell": {"a": 4.292, "b": 6.213, "c": 9.954, "alpha": 101.27, "beta": 98.02, "gamma": 95.71}, "sites": [["Te", "1a", 0, 0, 0], ["Te", "1a", 0.3267, 0.5529, 0.8576], ["Se", "1a", 0.1193, 0.5622, 0.3597], ["Se", "1a", 0.2708, 0.9002, 0.7171], ["Se", "1a", 0.2645, 0.2219, 0.4055], ["Se", "1a", 0.4219, 0.3339, 0.0748], ["Se", "1a", 0.8498, 0.7148, 0.5411], ["Se", "1a", 0.8767, 0.9728, 0.251], ["O", "1a", 0.3326, 0.8015, 0.0154], ["O", "1a", 0.7718, 0.6078, 0.887]], "relaxed_in": "r²SCAN+rVV10", "starting_structure": "a calculated one from the Alexandria database"}, "values": {"stable_charges": null, "transition_levels": null, "formation_energy_with_fermi_level_at_valence_band_top_eV": null, "formation_energy_with_fermi_level_in_mid_gap_eV": null}, "ground_state": {"method": "r²SCAN+rVV10", "program": "our DFT code", "energy_above_hull_meV_per_atom": 111, "magnetic_order": "none"}, "notes_on_the_results": {"notes": ["The band edges are HSE06's, by our DFT code, 1.8 eV apart. Aligned by the mean electrostatic potential, HSE06's valence-band top lies 0.25 eV below r²SCAN+rVV10's, and its conduction-band bottom 0.23 eV above r²SCAN+rVV10's, whose gap is 1.36 eV with the supercell's settings. These values leave out spin–orbit coupling, which narrows the ground state's gap by 0.12 eV. Unless it is said below, a deep level stays put while those edges move, so its depth changes by that edge's shift.", "The defect's levels aren't settled, since at a charge of −2 and −3 the whole cell rearranged. Started from the same rearrangement, the perfect supercell gains nothing that matters in PBEsol, so the rearrangement is the defect's own, and reaches too far for this cell.", "The study goes on without counting those runs of the defect, so none of the numbers below is settled. That leaves no calculated state at a charge of −2 and −3, though one there may be stable. It may lie far lower, so any formation energy below may be far too high, and any charge beyond those that were calculated is a guess. As the Fermi level rises through the gap, the defect's charge goes from +1 to −1. (+1/−1) isn't settled: at a charge of 0, the search for a trapped hole found only one that has at most a quarter of its orbital on any one atom, and whose depth this method can't give. Whatever that state's energy, the charges +1 and −1 cross 0.76 eV above the valence-band top and 1.08 eV below the conduction-band bottom, so the acceptor level is at least that deep. The charge of +1 may not be stable at all, since the state at a charge of 0 may lie lower.", "At a charge of +1, it has 2 Te at 2.64 to 2.77 Å, where O had 2 Te at 1.88 to 2.49 Å, and lies 1.1 Å off the site, and one Te atom has moved 0.8 Å away from the defect's site. At a charge of −1, it has 2 Te at 2.68 to 2.99 Å and 1 Se at 3.20 Å, where O had 2 Te at 1.88 to 2.49 Å, and lies 2.4 Å off the site.", "Formation energy, not settled: 0.36 eV with the Fermi level in mid-gap (−0.24 eV at the valence-band top and −0.56 eV at the conduction-band bottom), under the conditions of growth that favour the defect most, with chemical potentials, counted from the elements at 0 K, of −1.25 eV for Cl and −1.66 eV for O, in equilibrium with elemental Se, solid TeO₂ from the Materials Project, solid TeSe₂ from the Materials Project and solid Te₆O₁₁Cl₂ from the Materials Project. Where the energy is below zero, the defect would form until it had moved the Fermi level. These energies put the crystal 111 meV per atom above its competing phases of other formulas, so it is taken as level with them, which narrows the chemical potentials' range or fixes them.", "At a charge of −2 and −3 at least one starting structure didn't settle, or rearranged the whole cell, and is left out.", "These further numbers aren't settled. States at a charge of −2 and −3 aren't counted, since the whole cell rearranged. If they are counted, then by r²SCAN+rVV10's own states, at +1, −1, −2 and −3, (−1/−3) lies 0.49 eV below the conduction-band bottom, and the uncounted state at a charge of −2 misses being stable by 0.18 eV. At a charge of 0 the search for a trapped hole found one that is bound by 0.13 eV, but only 24% of it lies on its leading atom. The distortion that traps the hole costs 0.36 eV, so that its light would peak at 1.34 eV.", "At a charge of −1 it has moved so far that it is really an interstitial beside a vacancy. Only the nearest neighbours are listed, so longer bonds may be left out."]}, "run_times": {"this_property": ["Our DFT code, r²SCAN single point, 2 runs (10 atoms): 13 s (40 k-points) and 36 s (162 k-points) on 4 vCPUs (Intel Xeon 6975P-C).", "Our DFT code, r²SCAN single point with band energies, 2 runs (10 atoms, 40 k-points): 20 s (bands at 97 k-points) and 48 s (bands at 155 k-points) on 4 vCPUs.", "Our DFT code, r²SCAN single point with band energies (10 atoms, 40 k-points, bands at 45 k-points): 3 s on one H100 GPU.", "Our DFT code, r²SCAN single point with band energies (10 atoms, 84 k-points, bands at 4 k-points): 9 s on 16 vCPUs (AMD EPYC).", "Our DFT code, HSE06 single point with band energies (10 atoms, 84 k-points, bands at 9 k-points): 4.6 min on 32 vCPUs (AMD EPYC).", "Our DFT code, r²SCAN DFPT Γ-point phonons, permittivity and Born charges with their ground state (10 atoms, 80 k-points, further k-points of its own for the field's response): 97 s on 16 vCPUs (AMD EPYC).", "pydefect, finite-size charge corrections, 22 runs: 2 to 3 s each on 4 vCPUs, summing to 52 s.", "Its runs, timed or not, include those on the perfect crystal, and any on an element, but not those behind its hull of competing phases."]}}